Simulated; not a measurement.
{"formula": "Pb2B2O5", "space_group": "P1", "property": "point defect", "of": {"defect": "B vacancy", "site": ["B", "1a", 0.4906, 0.8596, 0.3942]}, "method": {"name": "r²SCAN supercell at one k-point, searched from several starting structures in PBEsol, corrected for its size, and set against HSE06's band edges", "program": "VASP 6.6.1, with our DFT code for the band edges and the permittivity, and pydefect 0.10.1 for the correction"}, "notes": ["At a charge of −1 or above, the vacancy's holes can bond the anions around it in many ways. So further starting structures brought those anions together, or moved one towards the empty site. The most promising new structures, if any, were also relaxed in r²SCAN, and count where it finds them clearly lower. A still lower one isn't ruled out.", "The remaining notes are on the crystal's structure and ground state.", "The gap in r²SCAN is typically 20 to 30% too narrow, by our tests.", "With spin–orbit coupling a gap in r²SCAN is usually too narrow, so it needn't be nearer the real one than the gap without."], "caution": "Some of these results are doubtful; see the notes after them.", "structure": {"cell": {"a": 6.999, "b": 7.243, "c": 7.843, "alpha": 76.39, "beta": 76.63, "gamma": 73.66}, "sites": [["Pb", "1a", 0, 0, 0], ["Pb", "1a", 0.0168, 0.0841, 0.4871], ["Pb", "1a", 0.1926, 0.5564, 0.328], ["Pb", "1a", 0.566, 0.9541, 0.8559], ["Pb", "1a", 0.6642, 0.4707, 0.6621], ["Pb", "1a", 0.7514, 0.4872, 0.1711], ["B", "1a", 0.0431, 0.6396, 0.7983], ["B", "1a", 0.1895, 0.3099, 0.6991], ["B", "1a", 0.2023, 0.3453, 0.0069], ["B", "1a", 0.4906, 0.8596, 0.3942], ["B", "1a", 0.5234, 0.1634, 0.1583], ["B", "1a", 0.53, 0.1572, 0.4825], ["O", "1a", 0.0334, 0.2586, 0.0983], ["O", "1a", 0.0455, 0.1889, 0.7305], ["O", "1a", 0.0782, 0.5215, 0.6735], ["O", "1a", 0.117, 0.562, 0.9557], ["O", "1a", 0.305, 0.266, 0.8427], ["O", "1a", 0.3255, 0.2877, 0.5236], ["O", "1a", 0.3445, 0.3235, 0.1262], ["O", "1a", 0.4699, 0.9702, 0.2272], ["O", "1a", 0.4866, 0.6675, 0.4335], ["O", "1a", 0.5153, 0.9504, 0.5223], ["O", "1a", 0.614, 0.2102, 0.2933], ["O", "1a", 0.6627, 0.1712, 0.5965], ["O", "1a", 0.6709, 0.1463, 0.9938], ["O", "1a", 0.9023, 0.4318, 0.407], ["O", "1a", 0.9314, 0.8271, 0.7695]], "relaxed_in": "r²SCAN", "starting_structure": "a calculated one from the Materials Project"}, "values": {"host_band_gap_eV": 3.76, "stable_charges": [2, 1, -1, -3], "further_charges_may_be_stable": true, "transition_levels": [{"charges": "+2/+1", "above_valence_band_eV": 0.57, "below_conduction_band_eV": 3.19}, {"charges": "+1/-1", "above_valence_band_eV": 1.46, "below_conduction_band_eV": 2.31}, {"charges": "-1/-3", "above_valence_band_eV": 1.61, "below_conduction_band_eV": 2.15}], "formation_energy_with_fermi_level_at_valence_band_top_eV": {"+2": 1.37, "+1": 1.94, "0": 3.65, "-1": 4.86, "-3": 8.08}, "formation_energy_with_fermi_level_in_mid_gap_eV": 2.43, "growth_for_these_energies": {"favours_the_defect": "most", "chemical_potentials_from_elements_at_0_K_eV": {"B": -5.09}, "in_equilibrium_with": ["O₂ gas at 1000 K and 1 bar", "solid Pb₈O₃(B₂O₅)(BO₃)₂ from the Materials Project"]}, "opposite_growth": {"chemical_potentials_from_elements_at_0_K_eV": {"B": -2.65}, "in_equilibrium_with": ["elemental Pb", "solid PbB₄O₇ from the Materials Project"], "adds_to_formation_energy_eV": 2.44}, "unpaired_electrons": {"+2": 1, "+1": 0, "-1": 0, "-3": 0}}, "ground_state": {"method": "r²SCAN", "program": "our DFT code", "energy_above_hull_meV_per_atom": 0, "magnetic_order": "none"}, "notes_on_the_results": {"notes": ["Charges from +3 to −3 were calculated, in a supercell of 108 atoms whose images lie 11.7 Å apart. There, at one mean-value k-point, away from Γ, VASP relaxed 49 defect structures with PBEsol, and then, with r²SCAN, the best at each charge that the defect held. A relaxation stops, often at its first step in the second functional, once it is predicted to gain under 4 meV more in the first or 8 meV in the second, and that gain is counted. One that runs out of steps may have up to 50 meV left. The size correction (after Kumagai and Oba) uses a static permittivity of 10.8 to 16.0 by axis. Of three sites it is on the one that is lowest at a charge of −3, by 0.98 and 1.39 eV in PBEsol. Its other charges were started only there, and on another site its levels may differ. Of the six sites that B has, only three were calculated.", "Aligned by the mean electrostatic potential, HSE06's valence-band top lies 0.48 eV below r²SCAN's, and its conduction-band bottom 0.19 eV above r²SCAN's, whose gap is 3.09 eV with the supercell's settings. These values leave out spin–orbit coupling, which narrows the ground state's gap by 0.14 eV. Unless it is said below, a deep level stays put while those edges move, so its depth changes by that edge's shift.", "The level (+1/−1) takes more than one electron at once (negative U), and there the charge 0 lies 0.25 eV higher. The level (−1/−3) takes more than one electron at once, but there the charge −2 lies 0.01 eV higher with its hole self-trapped (and its self-interaction taken out), so near that a negative U isn't shown.", "At a charge of −3, one Pb atom nearby moves 1.7 Å towards the site, and then has 3 O at 2.21 to 2.36 Å. At a charge of −1, its 3 nearest O (at first 1.36 to 1.39 Å away) move by up to 0.6 Å outwards and 0.1 Å inwards, and two O have formed a bond of 1.48 Å. At a charge of +1, one O atom nearby moves 1.6 Å, into the empty site, and then has 2 O at 1.45 Å. At a charge of +2, with one unpaired electron and 81% of the atoms' spin on two O, one O atom nearby moves 1.4 Å, into the empty site, and then has 2 O at 1.30 to 1.46 Å.", "At a charge of +1 the defect can capture an electron from the conduction-band bottom, which frees 2.06 eV. Its luminescence isn't settled, since with the atoms held the charge of 0 didn't stay on the defect, so these numbers are only for information. The atoms then rearrange, by 14.7 amu^½ Å in mass-weighted distance, and give 2.06 eV to phonons, which is more than that, so it gives off no light. Of that relaxation, 0.21 eV is the correction for the cell's size, mostly for the ions' polarisation beyond it. The motion and its forces are only those within the cell. An atom moves by 1.5 Å or more, so that distance is too long if a like site lies nearer. By the forces that set off that motion, the phonons' mean energy is 7 meV, and so the Huang–Rhys factor is 278. The two states' parabolas cross 0.00 eV up, which is the classical barrier to capture without light. Any error in HSE06's gap passes into these energies. This capture is at the level (+1/0), 1.71 eV above the valence-band top and 2.06 eV below the conduction-band bottom. That isn't among the levels above, since the state at a charge of 0 misses being stable by 0.25 eV where it comes nearest. In that state, with one unpaired electron and 91% of the atoms' spin on two O, its 3 nearest O (at first 1.36 to 1.39 Å away) move by up to 0.3 Å outwards and 0.1 Å inwards, and two O have formed a bond of 1.34 Å.", "With the Fermi level at the valence-band top, the formation energy is 6.48 eV at a charge of −2. By these runs that charge is never stable.", "O₂ is taken as no richer than at 1000 K and 1 bar, and all else is at 0 K. With the Fermi level less than 1.07 eV below the conduction-band bottom its energy is below zero, so it would form until it had pushed the Fermi level back.", "By this method, the last hole at a charge of +2 is bound hardly more deeply, if at all, than one that traps itself in the perfect crystal, which gains 0.64 eV with its self-interaction avoided. So it may belong or pass to the host, and that charge may not be stable. Only the nearest neighbours are listed, so longer bonds may be left out. In such a compound of Pb, HSE06's gap may be too wide as well as too narrow, and the levels' depths err with it. The edges' error also passes into the formation energies of charged states, and of those with a shallow or localised carrier."], "on_the_method": {"known_error": "This sort of defect wasn't checked systematically, but donors' levels deeper than 0.1 eV were 0.4 eV from measured ones on average, and anion vacancies' 0.6 eV; formation energies were 0.5 eV off for Schottky and Frenkel pairs, nearly all in halides, and a like calculation of neutral oxygen vacancies was 0.8 eV off."}}, "run_times": {"this_property": ["Our DFT code, r²SCAN single point (27 atoms, 36 k-points): 12 s on 16 vCPUs (AMD EPYC).", "Our DFT code, HSE06 single point with band energies (27 atoms, 18 k-points, bands at 4 k-points): 3.3 min on 16 vCPUs (AMD EPYC).", "Our DFT code, r²SCAN single point with band energies (27 atoms, 60 k-points, bands at 4 k-points): 17 s on 16 vCPUs (AMD EPYC).", "Our DFT code, r²SCAN DFPT Γ-point phonons, permittivity and Born charges with their ground state (27 atoms, 36 k-points, further k-points of its own for the field's response): 1.8 min on 16 vCPUs (AMD EPYC).", "pydefect, finite-size charge corrections, 68 runs: 2 to 9 s each on 4 vCPUs, summing to 3.1 min.", "Its runs, timed or not, include those on the perfect crystal, and any on an element, but not those behind its hull of competing phases."]}}